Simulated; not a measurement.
{"formula": "SrLa5", "space_group": "P4/mmm", "property": "relaxed structure and formation energy", "method": {"name": "r²SCAN", "program": "dft", "known_error": "On alloys and other crystals with few anions or none in our tests, it missed measured formation enthalpies by 0.05 eV per atom and volumes by 1.5% on average. Its competing phases and elements may have used any of our builds. Put on one zero, their energies agreed within 0.13 meV per atom in nine of ten, but about one magnetic run in fifty ended in another state."}, "notes": ["The hull is built from a list of measured and predicted phases of these elements, in the same method. Most of those were relaxed by a learned potential and then loosely by DFT, which in a few left the potential's cell as it was.", "The states at the Fermi level are averaged over about 0.1 eV.", "A label such as La1 counts that element's sites, in the structure's order.", "r²SCAN can give a metal moments that are too large, or that the real one lacks, and can choose the wrong order."], "structure": {"cell": {"a": 3.814, "c": 17.013}, "sites": [["Sr", "1a", 0, 0, 0], ["La", "1d", 0.5, 0.5, 0.5], ["La", "2g", 0, 0, 0.3446], ["La", "2h", 0.5, 0.5, 0.1939]], "relaxed_in": "r²SCAN", "before_relaxation": {"source": "a calculated one from the Alexandria database", "space_group": "P4/mmm", "cell": {"a": 3.773, "c": 16.399}, "sites": [["Sr", "1a", 0, 0, 0], ["La", "1d", 0.5, 0.5, 0.5], ["La", "2g", 0, 0, 0.3389], ["La", "2h", 0.5, 0.5, 0.1888]]}}, "values": {"formation_energy_eV_per_atom": 0.015, "energy_above_hull_meV_per_atom": 15, "cohesive_energy_eV_per_atom": 3.56, "band_gap_eV": 0.0, "states_at_fermi_level_per_eV_per_atom": 0.79, "unenhanced_sommerfeld_coefficient_mJ_per_K2_per_mol_of_atoms": 1.85, "density_g_per_cm3": 5.25, "volume_Å3_per_atom": 41.24, "magnetic_order": "antiferromagnetic", "kind_of_order_is_decided_in_this_method": true, "net_moment_μB_per_formula_unit": 0.0, "dimensions_of_bonding": 3, "is_polar": false, "nearest_neighbours_Å": {"La–La": 3.72, "Sr–Sr": 3.81}, "neighbours": {"Sr": "4 Sr at 3.81 Å and 8 La at 4.26 Å [cuboctahedron]", "La1": "12 La (8 at 3.78 and 4 at 3.81 Å) [cuboctahedron]", "La2": "12 La (4 at 3.72, 4 at 3.78 and 4 at 3.81 Å) [cuboctahedron]", "La3": "8 La (4 at 3.72 and 4 at 3.81 Å) and 4 Sr at 4.26 Å [cuboctahedron]"}, "lowest_mixture_of_other_formulas": [{"formula": "La", "share_of_atoms": 0.833}, {"formula": "Sr", "share_of_atoms": 0.167}], "energy_above_that_mixture_meV_per_atom": 15}, "notes_on_the_results": {"notes": ["DFT reaches this structure both by itself and after a learned potential has taken the relaxation's first steps. No distortion of lower symmetry was looked for, except any that an order of spins or orbitals brings, so the crystal may be unstable against one.", "The formation energy is relative to fcc Sr (ferromagnetic in r²SCAN, unlike the real metal; the moments lower that metal by about 8 meV per Sr atom) and double hcp La.", "Another structure of this formula, one built by analogy in space group Cm, lies 51 meV per atom above the crystal."]}, "run_times": {"relaxation_and_ground_state": ["The learned potential PET-MAD, first guess at the structure, which DFT may not use (6 atoms): 15 s on 4 vCPUs (AMD EPYC).", "r²SCAN single point, 25 runs: from 9 s (6 atoms, 243 k-points, light settings) to 82 s (12 atoms, 100 k-points, spin-polarised, light settings) on 4 vCPUs, summing to 12 min.", "r²SCAN single point, 2 runs (12 atoms, spin-polarised, light settings): 15 s (128 k-points) and 21 s (98 k-points) on 16 vCPUs.", "r²SCAN relaxation, 3 runs (6 atoms): from 10 s (64 k-points, 3 steps) to 29 s (196 k-points, 7 steps) on 4 vCPUs (AMD EPYC), summing to 53 s.", "r²SCAN relaxation, 5 runs (6 atoms): from 18 s (507 k-points, 5 steps) to 74 s (196 k-points, spin-polarised, 6 steps) on 16 vCPUs, summing to 3.4 min.", "r²SCAN single point with band energies (6 atoms, 324 k-points, bands at 111 k-points, spin-polarised): 44 s on 16 vCPUs (AMD EPYC).", "Together these used 2.1 vCPU-hours."]}}